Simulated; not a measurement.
{"formula": "Ag2In2SeS3", "space_group": "C2", "property": "point defect", "of": {"defect": "N on S's site", "site": ["S", "2b", 0, 0.2502, 0.5]}, "method": {"name": "HSE06 supercell at one k-point, with the atoms held where r²SCAN+rVV10 left them after a search in PBEsol, and corrected for its size", "program": "VASP 6.6.1, with our DFT code for the band gap and the permittivities, and pydefect 0.10.1 for the correction", "known_error": "Only two deep acceptors' levels were checked, which were 0.06 and 0.13 eV deeper than measured."}, "notes": ["Charges from +1 to −1 were calculated, in a supercell of 48 atoms whose images lie 10.9 Å apart. There, at one mean-value k-point, away from Γ, VASP relaxed eleven defect structures with PBEsol, and then, with r²SCAN+rVV10, the best at each charge that the defect held. A relaxation stops, often at its first step in the second functional, once it is predicted to gain under 4 meV more in the first or 8 meV in the second, and that gain is counted. One that runs out of steps may have up to 50 meV left. The size correction (after Kumagai and Oba) uses a static permittivity of 9.8 to 10.5 by axis. Of two sites it is on the one that is lowest at a charge of −1, by 0.02 eV in PBEsol. Its other charges were started only there, and on another site its levels may differ.", "Only the nearest neighbours are listed, so longer bonds may be left out.", "The remaining notes are on the crystal's structure and ground state.", "r²SCAN+rVV10 puts Cu's and Ag's filled d levels too high, so such a compound's gap is typically 0.6 to 1.1 eV too narrow, and can close."], "values": {"host_band_gap_eV": 1.34, "stable_charges": [0, -1], "transition_levels": [{"charges": "0/-1", "above_valence_band_eV": 0.42, "below_conduction_band_eV": 0.92}]}, "structure": {"cell": {"a": 12.827, "b": 5.879, "c": 5.974, "beta": 117.4}, "sites": [["Ag", "4c", 0.1346, 0, 0.8647], ["In", "4c", 0.1251, 0.4866, 0.377], ["Se", "2a", 0, 0.7459, 0], ["S", "2b", 0, 0.2502, 0.5], ["S", "4c", 0.2479, 0.2338, 0.2631]], "relaxed_in": "r²SCAN+rVV10", "starting_structure": "a calculated one from the Open Quantum Materials Database"}, "ground_state": {"method": "r²SCAN+rVV10", "program": "our DFT code", "energy_above_hull_meV_per_atom": 7, "magnetic_order": "none"}, "notes_on_the_results": {"notes": ["VASP then ran HSE06 on three of the defect's structures and on the perfect cell, with the atoms held. Those are the states that were stable in r²SCAN or might become so, and the hybrid hasn't tested any other charge. The valence-band top is the perfect cell's highest level, moved by r²SCAN's step from its k-point to the true top, and the gap of 1.3 eV is HSE06's by our DFT code.", "As the Fermi level rises through the gap, the defect's charge goes from 0 to −1. (0/−1) lies 0.42 eV above the valence-band top and 0.92 eV below the conduction-band bottom. No positive state was found to be stable in the gap.", "Counting from the valence-band top, the study from r²SCAN+rVV10's energies, in the same gap, has (0/−1) at 0.57 eV.", "At a charge of −1, it has 2 In at 2.08 Å and 2 Ag at 2.21 Å, where S had 2 In at 2.48 Å and 2 Ag at 2.54 Å. At a charge of 0, with one unpaired electron and 49% of the atoms' spin on one N, it has 2 In at 2.12 Å and 2 Ag at 2.19 Å, where S had 2 In at 2.48 Å and 2 Ag at 2.54 Å, and lies 0.3 Å off the site."]}, "run_times": {"this_property": ["Our DFT code, r²SCAN single point, 2 runs (8 atoms): 11 s (48 k-points) and 28 s (200 k-points) on 4 vCPUs (AMD EPYC).", "Our DFT code, r²SCAN single point with band energies (8 atoms, 128 k-points, bands at 194 k-points): 14 s on 16 vCPUs (AMD EPYC).", "Our DFT code, r²SCAN single point with band energies, 2 runs (8 atoms): 16 s (128 k-points, bands at 5 k-points) and 19 s (5×5×5 k-mesh, bands at 4 k-points) on 4 vCPUs (AMD EPYC).", "Our DFT code, HSE06 single point with band energies (8 atoms, 75 k-points, bands at 1 k-point): 1.7 min on 16 vCPUs (AMD EPYC).", "Our DFT code, r²SCAN DFPT Γ-point phonons, permittivity and Born charges with their ground state (8 atoms, 200 k-points, further k-points of its own for the field's response): 1.9 min on 16 vCPUs (AMD EPYC).", "pydefect, finite-size charge corrections, 15 runs: 2 to 4 s each on 4 vCPUs (AMD EPYC), summing to 44 s.", "Its runs, timed or not, include those on the perfect crystal, and the semilocal search for the defect's structures."]}}